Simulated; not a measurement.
{"formula": "MnCu7", "space_group": "Fm-3m", "property": "core-level shift in X-ray photoemission", "of": {"line": "Cu 2p", "reference": "copper, in space group 225"}, "method": {"name": "r²SCAN without spin–orbit coupling, with a core electron lifted to the Fermi level on one atom in a supercell of 64 atoms, and the valence electrons relaxed (ΔSCF). Our own script subtracts the reference crystal's result", "program": "VASP 6.6.1", "known_error": "Our only tests on magnets were ten lines of Fe, Co, Ni, NiO, Co₃Sn₂S₂, CuBi₂O₄ and VN (to which r²SCAN gives moments), of which divalent Cu's lay 1.5 eV below the measured one, and the others from 0.7 below to 0.4 above, while in ionic oxides without moments most lines were about 1 eV too high."}, "notes": ["The sites of Cu are numbered as the structure lists them, and a value without a site is the mean over its atoms.", "A positive shift is a higher binding energy than the reference's. The initial-state part is from the level's depth in the ground state, and the screening part is positive where the hole is screened less well than in the reference. Satellites, vibrations and surfaces are left out.", "The level's depth is from the crystal's own cell, and the screening part from two runs of the supercell with the same settings, with the hole and without. There the hole's atom is a species of its own, and the others may have softer PAW files.", "The reference was calculated at its measured structure.", "The remaining notes are on the crystal's structure and ground state.", "r²SCAN can give a metal moments that are too large, or that the real one lacks, and can choose the wrong order."], "caution": "The crystal's structure or ground state is in some doubt; see the notes after the results.", "structure": {"cell": {"a": 7.248}, "sites": [["Mn", "4a", 0, 0, 0], ["Cu", "4b", 0.5, 0.5, 0.5], ["Cu", "24d", 0, 0.25, 0.25]], "relaxed_in": "r²SCAN", "starting_structure": "an ordered model of a disordered alloy, made by putting other elements into a structure from the Materials Project or the Crystallography Open Database and relaxing it with the learned potential PET-OMat"}, "values": {"binding_energy_from_the_fermi_level_eV": 932.93, "binding_energy_shift_eV": 0.23, "initial_state_part_eV": 0.21, "screening_part_eV": 0.02, "binding_energy_from_the_fermi_level_by_site_eV": {"Cu1": 932.75, "Cu2": 932.96}, "binding_energy_shift_by_site_eV": {"Cu1": 0.05, "Cu2": 0.26}, "initial_state_part_by_site_eV": {"Cu1": -0.02, "Cu2": 0.25}, "screening_part_by_site_eV": {"Cu1": 0.08, "Cu2": 0.01}, "counted_from": "the Fermi level", "reference_counted_from": "the Fermi level"}, "ground_state": {"method": "r²SCAN", "program": "our DFT code", "energy_above_hull_meV_per_atom": 37, "magnetic_order": "antiferromagnetic"}, "notes_on_the_results": {"notes": ["The spins were started in the crystal's antiferromagnetic order. The reference, copper, is calculated with no moments allowed, so any shift includes what the moments themselves do.", "The remaining notes are on the crystal's structure and ground state.", "In its magnetic order, a distortion strains the crystal by up to 0.5%, which is averaged out in the structure that is given."]}, "run_times": {"this_property": ["VASP, r²SCAN ground state with its core levels, 2 runs: 18 s (1 atom, 26×26×26 k-mesh) and 8.8 min (16 atoms, 490 k-points, spin-polarised) on 16 vCPUs (AMD EPYC).", "VASP, r²SCAN ΔSCF core-level binding energy from a ground state and a core-hole run, 3 runs: from 3.9 min (27 atoms, 4×4×4 k-mesh) to 18 min (64 atoms, 3×3×3 k-mesh, spin-polarised) on 16 vCPUs (AMD EPYC), summing to 36 min.", "Together these used 12 vCPU-hours.", "Its runs, timed or not, include those on its reference."]}}